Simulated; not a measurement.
{"material": "Al(111) on LiAlO₂(100) (γ-LiAlO₂ structure)", "family": "metal films on oxides and halides", "design": {"metal": "Al(111)", "substrate": "LiAlO2(100)"}, "interface": "Al(111) on LiAlO₂(100) (γ-LiAlO₂ structure)", "metal_structure": "fcc", "model": "A clean film on a clean face, at 0 K. It is strained to a common cell with at least six of its atoms to a layer, and never to a smaller one or a multiple of that, even where the two lattices match, so it usually meets the face at many different sites. The work of adhesion is the work to part them, or twice the metal's surface energy if that is less. The contact angle follows from it by the Young–Dupré equation.", "method": "r²SCAN+rVV10 with PAW, in the DFT code. The learned potential PET-MAD searched for the face's reconstruction and the film's placing, and DFT relaxed the lowest that it found, with the ceramic's lower half held and the film's outer layers rigid. There is no dipole correction. The search had left different reconstructions on the slab's top and its underside, and the film was laid on each. The first is the top's, and the second is the underside's, copied to the top. The work is counted from the more stable interface, which is the second, to the lower of the two bare slabs and of the two free films. The structures, the distances and the work before the sides relax are that interface's. The ceramic's surface energy is that of a slab with the lower of those two reconstructions on both sides, by r²SCAN+rVV10, with its own PAW datasets and a smooth cutoff centred on 540 eV. Each material's crystal, the ceramic's surface energy and the metal's were calculated once beforehand, and aren't among this design's timed runs. The crystals are from the DFT code, and a surface energy whose method isn't given above is from the DFT code.", "check_against_measurements": {"summary": "The work of adhesion was compared with published wetting, mostly read at second hand (Harding 1970, Ogino 1973, Li 1992, Gladkikh 2015, and others). Nearly all is of liquid drops, whose works were divided by 0.78, the median ratio of the liquids' measured tensions to the calculated surface energies. On 46 pairs, changes were 0.73 J/m² off, against 0.84 for predicting none, but changes of substrate alone were no better than predicting none, and Fe, Co and Ni on silica came out about 1 J/m² too low. So the least change is supported only for a change of metal. A single contact angle, fitted to all pairs, does better, at 0.60. Pairs that reacted in the laboratory were left out, though some are allowed here, such as Ti on MgO. The angle was not scored, and the height and the barrier are unchecked. Three pairs that were found later, on Y₂O₃ and BaTiO₃, were missed by 0.4 to 0.6 J/m², and leave those figures nearly as they are. Only 16 of the listed crystals were compared, so the rest are unchecked, as are films of Sb, Bi and compounds.", "properties": {"work of adhesion": {"bar": "missed, with an error in a change of 0.73 J/m² where at most 0.45 was allowed, and 73% of signs right where 80% were needed", "least_change_taken_as_resolved": "0.8 J/m²"}}, "failed": {"a work of adhesion's change between two substrates": "an error in a change of 0.68 J/m², against a bar of 0.45 and 0.60 for predicting no change"}}, "caution": "Some of these results are doubtful; see the notes after them.", "work_of_adhesion_J_per_m2": 0.84, "work_to_part_J_per_m2": 0.84, "work_to_part_before_sides_relax_J_per_m2": 2.22, "work_to_part_by_PET_MAD_J_per_m2": null, "given_back_as_sides_relax_J_per_m2": {"film": 0.25, "ceramic": 1.13}, "contact_angle_degrees": 101, "metal_surface_energy_J_per_m2": 1.03, "ceramic_surface_energy_mean_of_both_faces_J_per_m2": 1.15, "first_layer_above_highest_ceramic_atom_angstrom": 2.28, "first_layer_to_nearest_ceramic_atom": {"Al–O": {"least_angstrom": 1.82, "mean_angstrom": 2.95, "film_atoms": 14, "film_atoms_near_the_least": 4, "near_means_within_angstrom": 0.35}, "Al–Al": {"least_angstrom": 2.68, "mean_angstrom": 3.2, "film_atoms": 14, "film_atoms_near_the_least": 6, "near_means_within_angstrom": 0.35}, "Al–Li": {"least_angstrom": 2.87, "mean_angstrom": 3.34, "film_atoms": 14, "film_atoms_near_the_least": 7, "near_means_within_angstrom": 0.35}}, "in_the_top_angstrom_of_a_cell_of_the_bare_face": "4 O, 2 Li and 2 Al, for the reconstruction under the film", "area_angstrom2": 96.2, "film_principal_strains": [0.0525, -0.053], "angle_as_laid_between_film_shortest_in_plane_bond_and_face_shortest_repeat_degrees": 27.4, "k_mesh": [5, 2, 1], "electron_barrier_with_HSE06_edges_eV": 2.28, "ceramic_HSE06_gap_on_its_mesh_eV": 6.6, "barrier_range_over_the_middle_atoms_eV": 0.68, "barrier_definition": "The bulk's HSE06 conduction edge, lined up on the electrostatic potential at the slab's middle atoms, less the slab's r²SCAN+rVV10 Fermi level. The range is the span of those atoms' line-ups. That span is between single sites of a thin, relaxed slab, and isn't the mean's error. In 173 test designs the innermost atoms alone moved the mean by at most about 0.25 eV.", "crystals": ["LiAlO₂ is indexed in P41212, with a = 5.143 Å, c = 6.233 Å, as DFT relaxed it. It started from the Crystallography Open Database's entry 4002659, which PET-MAD relaxed first."], "structure_relaxed_by_PET_MAD": {"cell_angstrom": [[5.143, 0.0, 0.0], [0.0, 18.699, 0.0], [0.0, 0.0, 28.959]], "elements": ["O", "O", "O", "Al", "Al", "Al", "Li", "Li", "Li", "O", "O", "O", "O", "O", "O", "Li", "Li", "Li", "Al", "Al", "Al", "O", "O", "O", "O", "O", "O", "Al", "Al", "Al", "Li", "Li", "Li", "O", "O", "O", "O", "O", "O", "Li", "Li", "Li", "Al", "Al", "Al", "O", "O", "O", "O", "O", "O", "Al", "Al", "Al", "Li", "Li", "Li", "O", "O", "O", "O", "O", "O", "Li", "Li", "Li", "Al", "Al", "Al", "O", "O", "O", "O", "O", "O", "Al", "Al", "Al", "Li", "Li", "Li", "O", "O", "O", "O", "O", "O", "Li", "Li", "Li", "Al", "Al", "Al", "O", "O", "O", "Al", "Al", "Al", "Al", "Al", "Al", "Al", "Al", "Al", "Al", "Al", "Al", "Al", "Al", "Al", "Al", "Al", "Al", "Al", "Al", "Al", "Al", "Al", "Al", "Al", "Al", "Al", "Al", "Al", "Al", "Al", "Al", "Al", "Al", "Al", "Al", "Al", "Al", "Al", "Al", "Al", "Al", "Al", "Al", "Al", "Al", "Al", "Al", "Al", "Al", "Al", "Al", "Al", "Al", "Al", "Al"], "positions_angstrom": [[3.556, 4.711, 5.5], [3.556, 10.944, 5.5], [3.556, 17.177, 5.5], [1.791, 1.472, 5.856], [1.791, 7.705, 5.856], [1.791, 13.938, 5.856], [1.772, 4.626, 5.553], [1.772, 10.859, 5.553], [1.772, 17.092, 5.553], [3.462, 1.396, 5.662], [3.462, 7.628, 5.662], [3.462, 13.862, 5.662], [0.86, 0.061, 5.994], [0.86, 6.294, 5.994], [0.86, 12.527, 5.994], [4.214, 3.12, 5.992], [4.214, 9.353, 5.992], [4.214, 15.586, 5.992], [4.23, 18.577, 6.153], [4.23, 6.111, 6.153], [4.23, 12.344, 6.153], [1.057, 2.955, 6.252], [1.057, 9.188, 6.252], [1.057, 15.421, 6.252], [4.117, 6.112, 7.959], [4.117, 12.345, 7.959], [4.117, 18.578, 7.959], [0.855, 3.137, 8.02], [0.855, 9.37, 8.02], [0.855, 15.603, 8.02], [0.889, 18.656, 8.099], [0.889, 6.19, 8.099], [0.889, 12.423, 8.099], [4.273, 3.225, 8.186], [4.273, 9.458, 8.186], [4.273, 15.691, 8.186], [1.718, 4.545, 8.563], [1.718, 10.778, 8.563], [1.718, 17.011, 8.563], [3.53, 1.558, 8.671], [3.53, 7.791, 8.671], [3.53, 14.024, 8.671], [3.472, 4.675, 8.729], [3.472, 10.908, 8.729], [3.472, 17.141, 8.729], [1.504, 1.688, 8.777], [1.504, 7.921, 8.777], [1.504, 14.154, 8.777], [3.633, 4.799, 10.501], [3.625, 11.06, 10.493], [3.62, 17.246, 10.49], [1.665, 1.533, 10.536], [1.664, 7.781, 10.538], [1.68, 14.04, 10.541], [1.631, 4.658, 10.669], [1.627, 10.929, 10.6], [1.625, 17.118, 10.571], [3.413, 1.413, 10.731], [3.408, 7.66, 10.758], [3.425, 13.923, 10.722], [0.848, 0.086, 11.132], [0.844, 6.371, 11.176], [0.844, 12.627, 11.13], [4.199, 3.115, 11.234], [4.184, 9.363, 11.187], [4.202, 15.589, 11.238], [4.234, -0.026, 11.276], [4.238, 6.219, 11.327], [4.241, 12.483, 11.292], [1.048, 2.922, 11.397], [1.05, 9.225, 11.324], [1.104, 15.456, 11.439], [4.051, 6.107, 13.094], [4.087, 12.402, 13.06], [4.041, 18.521, 13.032], [0.899, 3.044, 13.168], [0.889, 9.456, 13.063], [0.89, 15.528, 13.193], [0.933, -0.066, 13.125], [0.933, 6.254, 13.323], [0.918, 12.525, 13.196], [4.284, 3.209, 13.307], [4.276, 9.555, 13.225], [4.277, 15.708, 13.294], [1.738, 4.496, 13.658], [1.727, 10.905, 13.563], [1.708, 16.95, 13.95], [3.45, 1.528, 13.69], [3.441, 7.857, 13.658], [3.446, 14.027, 13.789], [3.456, 4.655, 13.913], [3.442, 10.976, 13.852], [3.507, 17.139, 13.963], [1.496, 1.544, 13.949], [1.554, 8.147, 14.039], [1.51, 14.137, 14.063], [9.201, 18.235, 16.421], [6.614, 16.994, 16.011], [9.217, 20.878, 16.658], [6.565, 19.801, 15.719], [9.269, 23.528, 16.55], [6.678, 22.206, 16.735], [9.291, 26.159, 16.684], [6.698, 24.83, 16.764], [9.243, 28.783, 16.475], [6.71, 27.277, 15.809], [9.172, 31.47, 16.486], [6.641, 30.039, 16.494], [9.164, 34.191, 16.491], [6.574, 32.778, 15.896], [5.754, 18.126, 18.764], [8.274, 16.833, 18.72], [5.769, 20.777, 18.895], [8.298, 19.472, 18.836], [5.738, 23.491, 18.939], [8.341, 22.165, 18.906], [5.782, 26.207, 18.922], [8.359, 24.84, 18.914], [5.752, 28.852, 18.846], [8.305, 27.529, 18.848], [5.752, 31.529, 18.803], [8.307, 30.181, 18.781], [5.761, 34.18, 18.734], [8.282, 32.86, 18.814], [7.389, 18.157, 21.156], [4.817, 16.822, 21.156], [7.389, 20.829, 21.156], [4.817, 19.493, 21.156], [7.389, 23.5, 21.156], [4.817, 22.164, 21.156], [7.389, 26.171, 21.156], [4.817, 24.836, 21.156], [7.389, 28.843, 21.156], [4.817, 27.507, 21.156], [7.389, 31.514, 21.156], [4.817, 30.178, 21.156], [7.389, 34.185, 21.156], [4.817, 32.85, 21.156], [9.103, 18.157, 23.459], [6.532, 16.822, 23.459], [9.103, 20.829, 23.459], [6.532, 19.493, 23.459], [9.103, 23.5, 23.459], [6.532, 22.164, 23.459], [9.103, 26.171, 23.459], [6.532, 24.836, 23.459], [9.103, 28.842, 23.459], [6.532, 27.507, 23.459], [9.103, 31.514, 23.459], [6.532, 30.178, 23.459], [9.103, 34.185, 23.459], [6.532, 32.85, 23.459]]}, "structure_relaxed_by_DFT": {"cell_angstrom": [[5.143, 0.0, 0.0], [0.0, 18.699, 0.0], [0.0, 0.0, 28.959]], "elements": ["O", "O", "O", "Al", "Al", "Al", "Li", "Li", "Li", "O", "O", "O", "O", "O", "O", "Li", "Li", "Li", "Al", "Al", "Al", "O", "O", "O", "O", "O", "O", "Al", "Al", "Al", "Li", "Li", "Li", "O", "O", "O", "O", "O", "O", "Li", "Li", "Li", "Al", "Al", "Al", "O", "O", "O", "O", "O", "O", "Al", "Al", "Al", "Li", "Li", "Li", "O", "O", "O", "O", "O", "O", "Li", "Li", "Li", "Al", "Al", "Al", "O", "O", "O", "O", "O", "O", "Al", "Al", "Al", "Li", "Li", "Li", "O", "O", "O", "O", "O", "O", "Li", "Li", "Li", "Al", "Al", "Al", "O", "O", "O", "Al", "Al", "Al", "Al", "Al", "Al", "Al", "Al", "Al", "Al", "Al", "Al", "Al", "Al", "Al", "Al", "Al", "Al", "Al", "Al", "Al", "Al", "Al", "Al", "Al", "Al", "Al", "Al", "Al", "Al", "Al", "Al", "Al", "Al", "Al", "Al", "Al", "Al", "Al", "Al", "Al", "Al", "Al", "Al", "Al", "Al", "Al", "Al", "Al", "Al", "Al", "Al", "Al", "Al", "Al", "Al"], "positions_angstrom": [[3.556, 4.711, 5.5], [3.556, 10.944, 5.5], [3.556, 17.177, 5.5], [1.791, 1.472, 5.856], [1.791, 7.705, 5.856], [1.791, 13.938, 5.856], [1.772, 4.626, 5.553], [1.772, 10.859, 5.553], [1.772, 17.092, 5.553], [3.462, 1.396, 5.662], [3.462, 7.628, 5.662], [3.462, 13.862, 5.662], [0.86, 0.061, 5.994], [0.86, 6.294, 5.994], [0.86, 12.527, 5.994], [4.214, 3.12, 5.992], [4.214, 9.353, 5.992], [4.214, 15.586, 5.992], [4.23, 18.577, 6.153], [4.23, 6.111, 6.153], [4.23, 12.344, 6.153], [1.057, 2.955, 6.252], [1.057, 9.188, 6.252], [1.057, 15.421, 6.252], [4.117, 6.112, 7.959], [4.117, 12.345, 7.959], [4.117, 18.578, 7.959], [0.855, 3.137, 8.02], [0.855, 9.37, 8.02], [0.855, 15.603, 8.02], [0.889, 18.656, 8.099], [0.889, 6.19, 8.099], [0.889, 12.423, 8.099], [4.273, 3.225, 8.186], [4.273, 9.458, 8.186], [4.273, 15.691, 8.186], [1.718, 4.545, 8.563], [1.718, 10.778, 8.563], [1.718, 17.011, 8.563], [3.53, 1.558, 8.671], [3.53, 7.791, 8.671], [3.53, 14.024, 8.671], [3.472, 4.675, 8.729], [3.472, 10.908, 8.729], [3.472, 17.141, 8.729], [1.504, 1.688, 8.777], [1.504, 7.921, 8.777], [1.504, 14.154, 8.777], [3.632, 4.793, 10.498], [3.621, 11.056, 10.488], [3.616, 17.241, 10.485], [1.666, 1.527, 10.538], [1.663, 7.773, 10.539], [1.677, 14.04, 10.545], [1.642, 4.654, 10.7], [1.637, 10.928, 10.633], [1.63, 17.116, 10.589], [3.416, 1.406, 10.71], [3.41, 7.649, 10.738], [3.423, 13.918, 10.712], [0.849, 0.08, 11.126], [0.846, 6.361, 11.168], [0.84, 12.625, 11.122], [4.193, 3.111, 11.243], [4.171, 9.361, 11.191], [4.184, 15.591, 11.253], [4.231, -0.033, 11.275], [4.238, 6.213, 11.328], [4.236, 12.477, 11.295], [1.05, 2.918, 11.387], [1.044, 9.215, 11.309], [1.105, 15.457, 11.435], [4.046, 6.107, 13.087], [4.078, 12.397, 13.055], [4.029, 18.523, 13.018], [0.894, 3.05, 13.158], [0.877, 9.46, 13.046], [0.875, 15.546, 13.187], [0.924, -0.065, 13.128], [0.931, 6.261, 13.332], [0.907, 12.529, 13.199], [4.278, 3.213, 13.278], [4.263, 9.559, 13.19], [4.26, 15.722, 13.27], [1.74, 4.504, 13.62], [1.731, 10.907, 13.504], [1.696, 16.958, 13.932], [3.438, 1.533, 13.656], [3.43, 7.864, 13.633], [3.422, 14.038, 13.727], [3.459, 4.654, 13.918], [3.438, 10.97, 13.87], [3.505, 17.154, 13.986], [1.494, 1.555, 13.948], [1.536, 8.156, 14.037], [1.498, 14.154, 14.056], [9.206, 18.239, 16.39], [6.629, 17.002, 16.026], [9.211, 20.884, 16.608], [6.579, 19.78, 15.707], [9.244, 23.53, 16.517], [6.672, 22.212, 16.695], [9.268, 26.164, 16.63], [6.688, 24.83, 16.706], [9.241, 28.792, 16.431], [6.685, 27.302, 15.799], [9.176, 31.464, 16.449], [6.672, 30.038, 16.468], [9.187, 34.202, 16.467], [6.585, 32.784, 15.881], [5.755, 18.142, 18.722], [8.264, 16.842, 18.684], [5.758, 20.791, 18.861], [8.285, 19.489, 18.804], [5.731, 23.498, 18.911], [8.337, 22.173, 18.867], [5.77, 26.206, 18.872], [8.346, 24.839, 18.871], [5.734, 28.848, 18.819], [8.272, 27.526, 18.806], [5.735, 31.531, 18.768], [8.306, 30.176, 18.752], [5.759, 34.188, 18.716], [8.266, 32.856, 18.777], [7.4, 18.16, 21.099], [4.829, 16.824, 21.099], [7.4, 20.831, 21.099], [4.829, 19.496, 21.099], [7.4, 23.503, 21.099], [4.829, 22.167, 21.099], [7.4, 26.174, 21.099], [4.829, 24.838, 21.099], [7.4, 28.845, 21.099], [4.829, 27.51, 21.099], [7.4, 31.517, 21.099], [4.829, 30.181, 21.099], [7.4, 34.188, 21.099], [4.829, 32.852, 21.099], [9.114, 18.16, 23.403], [6.543, 16.824, 23.403], [9.114, 20.831, 23.403], [6.543, 19.496, 23.403], [9.114, 23.503, 23.403], [6.543, 22.167, 23.403], [9.114, 26.174, 23.403], [6.543, 24.838, 23.403], [9.114, 28.845, 23.403], [6.543, 27.51, 23.403], [9.114, 31.516, 23.403], [6.543, 30.181, 23.403], [9.114, 34.188, 23.403], [6.543, 32.852, 23.403]]}, "notes_on_the_results": {"warnings": ["The ceramic's top, from which the height is taken, is at its highest O, and 0.33 Å above the bare face's. Of the atoms in its outer 1 Å, 4 of 12 O have risen by 0.22 to 0.36 Å, 3 of 6 Al have risen by 0.51 to 0.63 Å and 1 of 6 Li has sunk by 0.16 Å. The rest have kept their heights within 0.1 Å.", "The film lies on a reconstruction that, when bare, is 0.44 J/m² above the other. The work to part assumes that the face has time to rebuild as it's bared, and would be 1.28 J/m² if it hadn't. A film that is laid cold may stay on the lower reconstruction, where it takes 0.46 J/m² to part.", "The face's reconstructions come from short searches, so the film or the bare face may prefer yet another."], "why_null": "work_to_part_by_PET_MAD_J_per_m2 wasn't calculated for the slabs that give the work to part."}, "run_times": ["search of a film's placings with PET-MAD (152 atoms): 118 s on 16 vCPUs (AMD EPYC).", "r²SCAN+rVV10 relaxation of a slab, 5 runs (56 to 152 atoms): 39 to 530 s each on 16 vCPUs (AMD EPYC).", "r²SCAN+rVV10 single point of a bare slab, 2 runs (96 atoms): 57 to 116 s each on 16 vCPUs (Intel Xeon).", "r²SCAN+rVV10 single point of a bare film in the DFT code, 2 runs (56 atoms): 19 to 22 s each on 16 vCPUs (Intel Xeon).", "r²SCAN+rVV10 single point of a joined cell, 2 runs (152 atoms): 62 to 143 s each on 16 vCPUs (AMD EPYC, Intel Xeon).", "r²SCAN+rVV10 single point of a crystal (16 atoms): 6 s on 16 vCPUs (Intel Xeon).", "HSE06 single point of a crystal (16 atoms): 14 s on 16 vCPUs (Intel Xeon).", "search of a film's placings with PET-MAD (152 atoms): 137 s on 16 vCPUs (AMD EPYC).", "r²SCAN+rVV10 relaxation of a joined cell (152 atoms): 344 s on 16 vCPUs (Intel Xeon).", "r²SCAN+rVV10 relaxation of a bare slab, 2 runs (96 atoms): 84 to 452 s each on 16 vCPUs (AMD EPYC, Intel Xeon).", "r²SCAN+rVV10 relaxation of a bare film in the DFT code, 2 runs (56 atoms): 136 to 404 s each on 16 vCPUs (Intel Xeon)."]}